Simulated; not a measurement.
{"formula": "Ca2Mn2Zn15", "space_group": "R-3m", "property": "altermagnetism and spin splitting", "method": {"name": "r²SCAN", "program": "dft", "known_error": "Its classing of a given order agreed with a second analysis for all 137 antiferromagnets in our tests, so it is as sure as the calculated order and structure."}, "notes": ["These values belong to the calculated collinear order, which may well not be the real one, and another order would have others.", "The remaining notes are on the crystal's structure and ground state.", "r²SCAN can give a metal moments that are too large, or that the real one lacks, and can choose the wrong order."], "caution": "The crystal's structure or ground state is in some doubt; see the notes after the results.", "structure": {"cell": {"a": 8.977, "c": 12.989}, "sites": [["Ca", "6c", 0, 0, 0.3423], ["Mn", "6c", 0, 0, 0.0977], ["Zn", "9d", 0.5, 0, 0.5], ["Zn", "18f", 0.2911, 0, 0], ["Zn", "18h", 0.1654, 0.8346, 0.4853]], "relaxed_in": "r²SCAN", "starting_structure": "a calculated one from the Alexandria database"}, "values": {"is_altermagnet": false, "largest_spin_moment_within_a_sphere_μB": 3.81}, "ground_state": {"method": "r²SCAN", "program": "dft", "energy_above_hull_meV_per_atom": 19, "magnetic_order": "antiferromagnetic"}, "notes_on_the_results": {"notes": ["In the calculated order, spins are opposed in all of the Mn–Mn pairs at 2.54 Å. The real crystal's pattern can be another.", "It isn't an altermagnet, since a translation takes one spin's atoms to the other's, which makes the two spins' bands the same at every k-point. None of the orders that were searched is one.", "The remaining notes are on the crystal's structure and ground state.", "In its magnetic order, a distortion shifts atoms by up to 0.01 Å, which is averaged out in the structure that is given."]}}